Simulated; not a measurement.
{"formula": "TlCeCdBr6", "space_group": "P-31c", "property": "magnetic ground state among collinear orders", "method": {"name": "r²SCAN+U (U = 1 eV on Ce)", "program": "dft", "known_error": "On oxides and halides of Ce and uranium we have tested it on only two measured magnets, which are too few to give its error."}, "notes": ["The moments are spins alone, and a site's is that within a sphere whose radius is about 0.4 of its atom's shortest bond.", "The values with spin–orbit coupling rest on a further run, with no atom moved and the spins started along c. All the others leave it out. A small change in Ce's spin doesn't show that the coupling matters little.", "This is the lowest state found from seven collinear starts.", "The electrons with a U may settle in several states, and this is the lowest that a search found in this cell. The moment on Ce is the spin alone, without the orbital moment, which opposes the spin and is usually larger.", "In our tests on UO₂, CeO₂ and CeF₃, the gap in r²SCAN+U was about 1 to 3 eV too narrow (against the measured gaps in Chen and Kaltsoyannis, J. Phys. Chem. C 126, 11426, 2022; Lukens et al., Chemical Science, 2023; and Itoh et al., Journal of Luminescence, 2009)."], "caution": "Some of these results are doubtful; see the notes after them.", "structure": {"cell": {"a": 7.378, "c": 14.295}, "sites": [["Tl", "2b", 0, 0, 0], ["Ce", "2c", "1/3", "2/3", 0.25], ["Cd", "2d", "2/3", "1/3", 0.25], ["Br", "12i", 0.0141, 0.3739, 0.6351]], "relaxed_in": "r²SCAN+U (U = 1 eV on Ce)", "starting_structure": "a calculated one from the Alexandria database"}, "values": {"magnetic_order": "ferromagnetic", "kind_of_order_is_decided_in_this_method": false, "net_moment_μB_per_formula_unit": 1.0, "magnetisation_T": 0.035, "site_moments_μB": {"Ce": 1.01}, "with_spin_orbit": {"sizes_of_spin_moments_μB": {"Ce": 1.0}, "net_spin_moment_μB_per_formula_unit": 0.99}, "without_it_on_the_same_k_points": {"sizes_of_spin_moments_μB": {"Ce": 1.01}, "net_spin_moment_μB_per_formula_unit": 1.0}}, "ground_state": {"method": "r²SCAN+U", "program": "dft", "energy_above_hull_meV_per_atom": 41}, "notes_on_the_results": {"notes": ["The magnetic order is undecided, since the lowest states are too close to rank with confidence. One of them has opposed spins and no net moment, and the values are for another. The spins lie 7.4 Å or more apart and hardly couple, so they would be paramagnetic at all but the lowest temperatures."]}}